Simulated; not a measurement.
{"material": "I-42m Zr₃GeO₈(101) on Fm-3m Au(111)", "what": "A dielectric film's permittivity, and the inverse capacitance of its ideal interface, calculated in r²SCAN+rVV10", "check_against_measurements": "The interface capacitance from this method failed its check against measurements, so it is only an ideal, abrupt interface's and shouldn't be taken for a real device's. On six measured capacitors it did worse than guessing, being about 60 m²/F too low for two of amorphous Al₂O₃, for which sapphire stood in, and from 7 too low to 9 too high for the others. The permittivities were far better than guessing, but also missed the bars that were set beforehand: the static one through a few crystals with soft modes, and the electronic one narrowly.", "cell": {"method": "Both lattices are from r²SCAN+rVV10 in VASP, and the electrode is strained to fit the film. This is the pair's smallest fit, whose faces needn't be those that would grow. The learned potential PET-MAD, with D3's dispersion, relaxed 48 placings and chose the endings and how the two lie. r²SCAN+rVV10 in our DFT code then relaxed the stack to 0.01 eV/Å, within any symmetry that it nearly had, and with the electrode's last 3 Å held where that potential left it. The DFT runs have no spin. It wasn't searched for unstable modes, and nothing tests whether the two would react.", "film": {"bulk_lattice_lengths_A": [5.009, 5.009, 10.454], "atoms": 120, "thickness_between_outer_atoms_A": 22.1, "plane_at_the_interface_before_relaxing": "2 Zr and 2 O"}, "electrode": {"bulk_lattice_lengths_A": [4.112, 4.112, 4.112], "atoms": 40, "thickness_between_outer_atoms_A": 9.6, "plane_at_the_interface_before_relaxing": "8 Au", "strain_in_the_plane": "−0.3% and −0.5%"}, "shortest_distance_across": "2.33 Å, from the electrode's Au to the film's O"}, "definitions": "The permittivity is along the film's normal. For a film of thickness t, 1/C per area is t/(ε ε₀) plus this one interface's inverse capacitance, and a capacitor's other interface adds its own. t counts from where the film would begin if all its atoms had the density of its middle, and each Å by which that plane is moved into the film adds 11.29/ε m²/F. A negative value only means that the film acts thinner than t. The added oxide thickness is the same quantity in Å of SiO₂. The electrode's imperfect screening is included. A small part of that, the Fermi level's rise within its bands, was worked out from its levels outside the program. Here t counts from 1.86 Å above the electrode's highest atom. Our DFT code's own output counts t from the input's dielectric_boundary, midway between the two sides, and lacks that small part, so it prints another value.", "with_relaxed_ions": {"method": "r²SCAN+rVV10, on 5×3 k-points with 0.15 eV of Gaussian smearing. A charged sheet over the film draws in 3×10¹² electrons per cm², and the values come from a straight line through the potential's change in the film. The ions relax in its field, at 0 K, with the film free along its normal and in shear but clamped in its plane. Constant forces cancel those that the first relaxation left.", "program": "Our DFT code (PAW, 500 eV)", "known_error": "The permittivity was a median of 4% from measurements at room temperature, on 39 crystals, but four of the five measured above 30 came out 18 to 110% too high. The inverse capacitance failed its check, and in trials on about 40 stacks a thicker film, a tighter relaxation or an electrode's finer k-mesh moved it by up to 0.8 m²/F, but for one that then fell into another structure.", "warnings": ["Some of these results are doubtful; see the notes after them."], "errors_from_the_lines_bend_and_any_leak_alone": {"permittivity": 0.6, "inverse_capacitance_m2_per_F": 0.1}, "static_permittivity": 26.4, "inverse_interface_capacitance_m2_per_F": 2.4, "added_oxide_thickness_A": 0.8, "notes_on_the_results": {"warnings": ["The gate stack's results may be inaccurate because the permittivity varies by 2.2% near the middle of the film. Use a thicker film of one material."]}}, "with_frozen_ions": {"method": "r²SCAN+rVV10, on 5×3 k-points with 0.15 eV of Gaussian smearing. A charged sheet over the film draws in 3×10¹² electrons per cm², and the values come from a straight line through the potential's change in the film. The ions are frozen.", "program": "Our DFT code (PAW, 500 eV)", "known_error": "The permittivity was 5% too high on average, against 36 measured crystals. This inverse capacitance wasn't compared with measurements. A k-mesh twice as fine moved it by up to 0.3 m²/F on ten electrodes. VASP repeated it within 0.5 on five of the six stacks that had a value in both codes.", "errors_from_the_lines_bend_and_any_leak_alone": {"permittivity": 0.003, "inverse_capacitance_m2_per_F": 0.02}, "electronic_permittivity": 4.86, "inverse_interface_capacitance_m2_per_F": 2.4, "added_oxide_thickness_A": 0.8}, "bulk_crystal": {"method": "The dielectric response of the film's bulk crystal in r²SCAN+rVV10, along the film's normal, at 0 K and in a fixed cell", "program": "our DFT code", "known_error": "Against measurements, the electronic value was 5% too high on average (41 crystals). The static one was a median of 5% off (43), but up to 60% too high where a mode is soft, and over three times too high in rutile.", "pressure_at_this_lattice_GPa": -0.3, "static_permittivity": 24.4, "electronic_permittivity": 4.86}, "structure": {"about": "As relaxed above. The first 120 atoms are the film's.", "cell_in_the_plane_A": [[5.009, 0.0], [0.0, 11.592]], "symbols": "O Zr O O Zr O O Ge O O Zr O O Zr O O Zr O O Ge O O Zr O O Zr O O Zr O O Ge O O Zr O O Zr O O Zr O O Ge O O Zr O O Zr O O Zr O O Ge O O Zr O O Zr O O Zr O O Ge O O Zr O O Zr O O Zr O O Ge O O Zr O O Zr O O Zr O O Ge O O Zr O O Zr O O Zr O O Ge O O Zr O O Zr O O Zr O O Ge O O Zr O Au Au Au Au Au Au Au Au Au Au Au Au Au Au Au Au Au Au Au Au Au Au Au Au Au Au Au Au Au Au Au Au Au Au Au Au Au Au Au Au", "positions_A": "3.91 5.02 39.86; 0.22 0.71 39.21; 0.88 2.54 39.53; 3.61 2.12 38.54; 4.91 3.95 38.50; 1.49 5.27 38.04; 1.35 0.57 37.57; 2.54 1.85 37.19; 1.41 3.08 36.63; 3.96 3.88 36.63; 2.43 5.15 36.11; 3.55 1.32 35.85; 0.89 0.87 35.06; -0.06 2.82 34.96; 0.91 4.74 34.80; 3.48 4.25 34.11; 2.43 0.46 33.83; 3.94 1.76 33.35; 1.35 2.60 33.26; 2.44 3.90 32.71; 1.37 5.20 32.15; 1.45 0.25 32.06; -0.07 1.54 31.58; 3.50 3.52 31.35; 0.91 3.05 30.62; -0.07 4.98 30.45; 3.42 1.11 30.28; 1.00 0.64 29.56; 2.43 2.62 29.33; 3.96 3.90 28.85; 1.37 4.76 28.76; -0.07 0.26 28.19; 3.88 1.57 27.63; 1.45 2.42 27.55; -0.07 3.70 27.06; 1.00 -0.12 26.83; 0.93 5.22 26.12; 2.44 1.34 25.94; 3.41 3.27 25.76; 0.98 2.81 25.07; 2.42 4.77 24.80; 1.47 0.23 24.34; 3.87 1.12 24.21; -0.06 2.42 23.69; 3.88 3.70 23.09; 1.44 4.60 22.99; 2.41 0.11 22.53; 1.12 2.02 22.43; 3.46 1.58 21.47; 2.41 3.48 21.42; 3.42 5.38 21.23; 0.98 4.93 20.43; 4.87 0.95 20.13; 1.29 2.39 19.92; 3.60 3.43 19.47; -0.07 4.55 19.03; 1.52 0.20 18.57; 3.99 1.08 18.35; 2.32 2.14 18.22; 0.96 3.86 17.79; 1.41 10.82 39.86; 2.73 6.50 39.21; 3.38 8.34 39.53; 1.11 7.92 38.54; 2.40 9.74 38.50; 4.00 11.06 38.04; 3.85 6.36 37.57; 0.03 7.65 37.19; 3.91 8.87 36.63; 1.45 9.68 36.62; 4.93 10.95 36.11; 1.05 7.12 35.85; 3.39 6.67 35.06; 2.45 8.61 34.96; 3.41 10.54 34.80; 0.98 10.05 34.10; -0.07 6.25 33.83; 1.43 7.56 33.35; 3.86 8.40 33.25; -0.07 9.70 32.71; 3.87 11.00 32.15; 3.95 6.05 32.06; 2.44 7.34 31.58; 1.00 9.32 31.34; 3.41 8.85 30.61; 2.43 10.78 30.45; 0.91 6.91 30.29; 3.50 6.44 29.57; -0.07 8.42 29.33; 1.45 9.70 28.84; 3.87 10.56 28.75; 2.44 6.06 28.20; 1.37 7.36 27.63; 3.96 8.22 27.55; 2.44 9.50 27.06; 3.51 5.67 26.84; 3.43 11.02 26.10; -0.07 7.13 25.95; 0.91 9.07 25.77; 3.48 8.60 25.08; -0.08 10.57 24.80; 3.97 6.01 24.35; 1.36 6.91 24.23; 2.44 8.22 23.70; 1.37 9.50 23.11; 3.94 10.40 23.00; 4.91 5.89 22.54; 3.62 7.80 22.46; 0.96 7.37 21.51; 4.92 9.28 21.44; 0.91 11.19 21.24; 3.49 10.72 20.42; 2.36 6.76 20.17; 3.82 8.16 19.98; 1.10 9.22 19.50; 2.43 10.34 19.03; 4.03 6.00 18.57; 1.50 6.89 18.40; 4.82 7.92 18.27; 3.47 9.58 17.83; 1.86 3.31 6.00; 3.54 3.31 8.45; 2.70 4.78 10.82; 1.82 3.33 13.15; 3.47 3.32 15.57; 1.86 6.21 6.00; 3.54 6.21 8.45; 2.67 7.64 10.82; 1.81 6.19 13.24; 3.49 6.23 15.63; 4.37 4.76 6.00; 1.03 4.76 8.45; 0.18 6.22 10.84; 4.33 4.77 13.22; 0.99 4.79 15.63; 1.86 9.11 6.00; 3.54 9.11 8.45; 2.68 10.55 10.79; 1.82 9.12 13.16; 3.44 9.15 15.54; 4.37 7.66 6.00; 1.03 7.66 8.45; 0.17 9.11 10.82; 4.29 7.67 13.18; 0.94 7.72 15.54; 1.86 0.42 6.00; 3.54 0.42 8.45; 2.67 1.88 10.80; 1.83 0.42 13.13; 3.49 0.47 15.57; 4.37 10.56 6.00; 1.03 10.56 8.45; 0.17 0.41 10.80; 4.32 10.58 13.17; 0.97 10.60 15.55; 4.37 1.87 6.00; 1.03 1.86 8.45; 0.17 3.33 10.79; 4.34 1.88 13.13; 0.99 1.83 15.52"}, "run_times": ["structure search with the learned potential PET-MAD and D3 (160 atoms): 382 s on 16 vCPUs (Intel Xeon).", "r²SCAN+rVV10 relaxation of the stack in our DFT code (160 atoms): 647 s on 32 vCPUs (AMD EPYC).", "r²SCAN+rVV10 gating of the stack with frozen ions in our DFT code (160 atoms): 673 s on 32 vCPUs (AMD EPYC).", "r²SCAN+rVV10 gating of the stack with relaxed ions in our DFT code (160 atoms): 2,754 s on 60 vCPUs (Intel Xeon).", "r²SCAN+rVV10 dielectric response of the bulk crystal in our DFT code (12 atoms): 71 s on 16 vCPUs (AMD EPYC)."]}